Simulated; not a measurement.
{"formula": "Sr2IrP", "space_group": "P2_1/m", "property": "orbital make-up of the electronic states", "method": {"name": "r²SCAN+rVV10, with Löwdin's projections of the states", "program": "our DFT code", "known_error": "In our tests on 61 crystals, our DFT code and VASP agreed within 0.05 eV on a centre and 1 point on a share nine times in ten, but another choice of orbitals often changes a share by 10 to 60% of itself, and typically moves a centre by 0.1 eV, or by 0.3 for an early metal's d and 0.7 for a metal's p."}, "notes": ["Our DFT code projects the states on free atoms' orbitals, made orthogonal by Löwdin's method, and our own script averages over energy, so counts and shares are approximate.", "A shell's centre is the mean energy of the middle 80% of its filled states, over all its element's atoms, and its marks are the means around their 10% and 90% points. Its count includes its share of the bonds, so a formally empty shell has one too.", "Energies are from the Fermi level, and states are counted down to −12 eV, or −17 for P 3p. A shell may have gaps between its marks, so its centre is a mean and needn't be a level. Weight in a distant band can pull a mark far out, and the centre too.", "Densities of states are of both spins, and are converged to about 5%, except beside narrow peaks and in dips. Those at the Fermi level are averaged over about 0.1 eV, so beside a steep edge they take in its tail.", "The rest of the states lies in shells that aren't named, such as most elements' outer s, or in no orbital, as between the atoms. Most metals' empty p shells aren't projected on, so their neighbours' counts and shares take in part of that weight.", "The empty d shell of Sr is projected on for the shares, and not for the counts.", "The d shell of Sr is wide enough to take in part of the neighbours' states, so its weight at the Fermi level can be too high.", "These states are calculated without spin–orbit coupling, which would split Ir 5d."], "values": {"filled_shells": {"Ir 5d": {"electrons_per_atom": 8.6, "centre_eV": -2.47, "lower_mark_eV": -4.6, "upper_mark_eV": -1.1}, "P 3p": {"electrons_per_atom": 4.3, "centre_eV": -3.62, "lower_mark_eV": -5.6, "upper_mark_eV": -0.9}}, "states_at_the_fermi_level_per_eV_per_atom": 0.28, "mean_states_per_eV_per_atom_in_ranges_from_the_fermi_level": {"−1.5 to 0 eV": 0.51, "−0.3 to 0 eV": 0.31, "0 to 0.3 eV": 0.43, "0 to 1.5 eV": 0.58}, "shares_at_the_fermi_level_percent": {"Sr 4d": 33, "Ir 5d": 32, "P 3p": 20, "the rest": 14}, "states_at_the_fermi_level_per_eV_per_atom_of_its_element": {"Sr 4d": 0.19, "Ir 5d": 0.36, "P 3p": 0.22}}, "structure": {"cell": {"a": 5.525, "b": 4.403, "c": 8.64, "beta": 99.78}, "sites": [["Sr", "2e", 0.2149, 0.25, 0.4208], ["Sr", "2e", 0.7322, 0.25, 0.9291], ["Ir", "2e", 0.1996, 0.25, 0.7653], ["P", "2e", 0.6906, 0.25, 0.2695]], "relaxed_in": "r²SCAN+rVV10", "starting_structure": "a calculated one from the Alexandria database"}, "ground_state": {"method": "r²SCAN+rVV10", "program": "our DFT code", "energy_above_hull_meV_per_atom": 112, "magnetic_order": "none"}, "notes_on_the_results": {"notes": ["Within 1.5 eV of the Fermi level the density of states, per eV and atom and averaged over about 0.1 eV, is highest (0.89) at the lower end of that range. Within 1.5 eV of the Fermi level it is lowest (0.24) at −0.05 eV."]}, "run_times": {"this_property": ["Our DFT code, r²SCAN+rVV10 single point with density of states, 2 runs (8 atoms, 224 k-points, 1,440-point k-mesh for the density of states): 60 to 75 s each on 16 vCPUs (Intel Xeon).", "Of these, the runs added for the analysis of the shells (methods run: r²SCAN+rVV10) used 16 vCPU-minutes.", "Of these, the runs added for the analysis of the Fermi level (methods run: r²SCAN+rVV10) used 20 vCPU-minutes.", "A calculation may also rest on runs that weren't added for it."]}}